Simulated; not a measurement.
{"formula": "Ge3Te2Se", "space_group": "P3m1", "property": "surface energy and band edges", "of": {"face": "(1 0 -1 3)", "terminations": ["Ge, with Te at 0.23 Å and Ge at 0.93 Å beneath it as cut", "GeSe, with Te at 0.71 Å beneath it as cut"]}, "method": {"name": "r²SCAN+rVV10 on a slab", "program": "dft"}, "notes": ["The cut breaks 8.1 Ge–Se (2.67 to 3.11 Å) and 6.5 Ge–Te (2.80 to 3.21 Å) bonds per nm², for the two new faces together.", "The slab's two sides differ, so its energy and stress are their means, and any pair of numbers is in the order of the terminations.", "The slab is bare and stoichiometric. A learned potential (PET-OMat) chose its cut.", "The values leave out spin–orbit coupling.", "The remaining notes are on the crystal's structure and ground state.", "Without spin–orbit coupling, a narrow gap in r²SCAN+rVV10 of a compound of Sb, Te, Hg or Tl can be too wide as well as too narrow.", "With spin–orbit coupling a gap in r²SCAN+rVV10 is usually too narrow, so it needn't be nearer the real one than the gap without."], "caution": "Some of these results are doubtful; see the notes after them.", "values": {"mean_surface_energy_J_per_m2": null, "ionisation_energy_eV": null, "electron_affinity_eV": null}, "structure": {"cell": {"a": 4.093, "c": 10.596}, "sites": [["Ge", "1a", 0, 0, 0], ["Ge", "1b", "1/3", "2/3", 0.309], ["Ge", "1c", "2/3", "1/3", 0.6558], ["Te", "1a", 0, 0, 0.4506], ["Te", "1b", "1/3", "2/3", 0.797], ["Se", "1c", "2/3", "1/3", 0.1179]], "relaxed_in": "r²SCAN+rVV10", "starting_structure": "a calculated one from the Open Quantum Materials Database", "slab": {"atoms": 42, "thickness_A": 17.5, "surface_cell": {"a": 4.09, "b": 15.15, "gamma": 82.2}}}, "ground_state": {"method": "r²SCAN+rVV10", "program": "dft", "energy_above_hull_meV_per_atom": 45, "magnetic_order": "none"}, "notes_on_the_results": {"notes": ["As cut, the slab seems to have an electric field inside, from a polar cut or from charge that passes between its sides, and it wasn't relaxed. Another termination of this face needn't have one. Such a field tilts a slab's levels, and makes its energy depend on its thickness. So its figures are unreliable, and none is given as a value.", "The remaining notes are on the crystal's structure and ground state.", "Learned potentials relaxed some other structures of this formula and put them higher, and DFT didn't calculate them, so one may still be lower."], "on_the_method": {"known_error": "None applies, since it gives no value."}}, "run_times": {"this_property": ["The learned potential PET-OMat, first guess at the structure, which DFT may not use (6 atoms): 9 s on 4 vCPUs (AMD EPYC).", "The learned potential PET-OMat, screening and relaxations of candidate slabs, 6 runs (at most 128 atoms): from 28 s (1 face) to 2.9 min (13 faces) on 16 vCPUs, summing to 7.4 min.", "r²SCAN+rVV10 single point, 38 runs: from 12 s (12 atoms, 196 k-points, cell with vacuum) to 7.1 min (84 atoms, 35 k-points, cell with vacuum) on 16 vCPUs, summing to 71 min.", "r²SCAN+rVV10 single point, 8 runs: from 11 s (6 atoms, 196 k-points) to 57 s (12 atoms, 140 k-points) on 4 vCPUs (AMD EPYC), summing to 3.9 min.", "r²SCAN+rVV10 relaxation in a fixed cell, 6 runs (cell with vacuum): from 44 s (24 atoms, 18 k-points, 6 steps) to 2.7 min (72 atoms, 9 k-points, 7 steps) on 16 vCPUs (AMD EPYC), summing to 10 min.", "r²SCAN+rVV10 single point with band energies, 3 runs (cell with vacuum): from 78 s (36 atoms, 21 k-points, bands at 21 k-points) to 3.5 min (72 atoms, 12 k-points, bands at 14 k-points) on 16 vCPUs (AMD EPYC), summing to 8.0 min.", "r²SCAN+rVV10 single point with band energies (6 atoms, 144 k-points, bands at 1 k-point): 10 s on 4 vCPUs (AMD EPYC).", "HSE06 single point with band energies (6 atoms, 144 k-points, bands at 7 k-points): 41 s on 16 vCPUs (AMD EPYC).", "HSE06 single point (24 atoms, 8 k-points, cell with vacuum): 12 min on 16 vCPUs (AMD EPYC).", "HSE06 single point, 2 runs (48 atoms, 4 k-points, cell with vacuum): 2.1 to 2.2 min each on 16 vCPUs (AMD EPYC).", "Together these used 31 vCPU-hours.", "These runs were for 12 cuts of its faces together."]}}